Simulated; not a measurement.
{"formula": "Sr2Rh5B4", "space_group": "Fmmm", "property": "surface energy and work function", "of": {"face": "(0 0 1)", "terminations": ["2 Rh, with Sr at 1.20 Å beneath it as cut", "Sr, with 2 B at 0.18 Å beneath it as cut"]}, "method": {"name": "r²SCAN on a slab", "program": "dft", "known_error": "In our r²SCAN tests, work functions were 0.2 eV too low on average and up to 0.7 (37 faces of 16 crystals), and five elements' mean surface energies within 21% of measurement; compounds' are untested."}, "notes": ["The surface stress is rough: in our test on one face of a metal, it went from 0.8 to 1.9 N/m with the mesh and the thickness.", "The slab's two sides differ, so its energy and stress are their means, and any pair of numbers is in the order of the terminations.", "The slab is bare and stoichiometric. A learned potential (PET-OMat) chose its cut and starting positions, from which r²SCAN relaxed it, with its middle held. A reconstruction may have been missed, and no other thickness was tried."], "values": {"mean_surface_energy_J_per_m2": 2.08, "work_function_eV": [3.78, 1.34], "mean_tensile_surface_stress_averaged_over_directions_N_per_m": 1.1, "outer_atoms_move_out_from_slab_middle_A": [{"Rh": -0.11}, {"Sr": 0.17}]}, "structure": {"cell": {"a": 5.54, "b": 10.062, "c": 11.257}, "sites": [["Sr", "8i", 0, 0, 0.3562], ["Rh", "4a", 0, 0, 0], ["Rh", "8e", 0.25, 0.25, 0], ["Rh", "8f", 0.25, 0.25, 0.25], ["B", "16m", 0, 0.1649, 0.1281]], "relaxed_in": "r²SCAN", "starting_structure": "a calculated one from the Materials Project", "slab": {"atoms": 22, "thickness_A": 11.3, "surface_cell": {"a": 5.54, "b": 5.74, "gamma": 61.2}}}, "ground_state": {"method": "r²SCAN", "program": "dft", "energy_above_hull_meV_per_atom": 1, "magnetic_order": "none"}, "notes_on_the_results": {"notes": ["The cut breaks 14.4 Rh–B (2.13 Å), 14.4 Sr–B (3.06 Å), 14.4 Sr–Rh (3.11 Å), 7.2 Rh–Rh (2.81 Å) and 7.2 Sr–Sr (3.66 Å) bonds per nm², for the two new faces together.", "Another cut of this face gives 1.91 J/m²."]}, "run_times": {"this_property": ["The learned potential PET-OMat, first guess at the structure, which DFT may not use (11 atoms): 10 s on 4 vCPUs (AMD EPYC).", "The learned potential PET-OMat, screening and relaxations of candidate slabs, 3 runs (at most 112 atoms): from 33 s (1 face) to 4.4 min (14 faces) on 16 vCPUs (Intel Xeon), summing to 5.8 min.", "r²SCAN relaxation in a fixed cell, 5 runs (cell with vacuum): from 21 s (22 atoms, 49 k-points, 5 steps) to 2.1 min (66 atoms, 24 k-points, 6 steps) on 16 vCPUs (AMD EPYC), summing to 6.5 min.", "r²SCAN single point, 10 runs: from 16 s (11 atoms, 1,200 k-points) to 2.8 min (66 atoms, 54 k-points, cell with vacuum) on 16 vCPUs (AMD EPYC), summing to 13 min.", "Together these used 6.8 vCPU-hours.", "These runs were for 5 cuts of its faces together."]}}